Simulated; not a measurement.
{"formula": "PbGa2O5", "space_group": "Cmcm", "property": "spin–orbit splittings at the band edges", "method": {"name": "r²SCAN with spin–orbit coupling", "program": "dft", "known_error": "In our tests on 11 semiconductors with no atom heavier than tellurium, r²SCAN's split-off energies were typically 5% under the measured ones (in Carrier and Wei, arXiv:cond-mat/0403409), while its gaps are usually too narrow, and its spin splittings have had only one test against measurement (Sakano et al., arXiv:1205.3005)."}, "notes": ["The bands, and so the gap, were made self-consistent with spin–orbit coupling, with no atom moved.", "The crystal has an inversion, which with time reversal keeps every level twofold, so no band's spins are split.", "Coordinates of k are in the reciprocal axes of the conventional cell.", "The remaining notes are on the crystal's structure and ground state.", "The gap in r²SCAN is typically 20 to 30% too narrow, by our tests."], "values": {"r²SCAN_gap_without_the_coupling_eV": 1.35, "r²SCAN_gap_with_the_coupling_eV": 1.36, "valence_top_at": "near k = (0.03, 1, 0)", "conduction_bottom_at": "Γ", "valence_spin_splitting_meV": 0, "valence_spin_splitting_coefficient_α_eV_Å": 0, "conduction_spin_splitting_meV": 0, "conduction_spin_splitting_coefficient_α_eV_Å": 0}, "structure": {"cell": {"a": 3.731, "b": 10.112, "c": 10.578}, "sites": [["Pb", "4c", 0, 0.1845, 0.25], ["Ga", "8f", 0, 0.136, 0.5536], ["O", "4c", 0, 0.7851, 0.25], ["O", "8f", 0, 0.0432, 0.107], ["O", "8f", 0, 0.3069, 0.0653]], "relaxed_in": "r²SCAN", "starting_structure": "a guess, made by putting other elements into a known structure and scaling its cell"}, "ground_state": {"method": "r²SCAN", "program": "dft", "energy_above_hull_meV_per_atom": 92, "magnetic_order": "none"}, "notes_on_the_results": {"notes": ["Without the coupling, neither edge is a threefold level that lies clear of the other bands, so no split-off energy is given."]}, "run_times": {"this_property": ["r²SCAN+SOC single point with band energies (16 atoms, 48 k-points, with a search for the band edges over many further k-points): 16 s on 16 vCPUs (Intel Xeon)."]}}